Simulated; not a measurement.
{"film": "RuSi", "face": "CsCl-type RuSi(110)", "precursor": "Ru3(CO)12", "co_reactants": ["SiH3N(CH3)2"], "about": "A calculated cycle of thermal atomic layer deposition (ALD), in growth on one face of the film itself, so it says nothing of nucleation on another material. Its values are calculated, and use a measurement only where they say so. The precursor and the process may never have been tried, and volatility wasn't calculated. * marks an adsorbed species, (g) a gas and (s) a solid. Formulas show which atoms are joined, and no multiple bonds.", "caveat": "In rev-vdW-DF2's tests of this slab with Cl, CO and an adatom, a finer k-mesh than the energies' moved an energy of adsorption by up to 0.03 eV (1.5%), a wider cell (where the site was the same) by 0.02 eV (1.1%), and more held layers by 0.04 eV (2.2%), where the percentages are of those energies' mean size. The film is taken to be this form of the crystal, though it may grow in another, or be amorphous.", "series": ["Thermal ALD on CsCl-type RuSi(110) with SiH3N(CH3)2, in which the metal's precursor changes", "Thermal ALD on CsCl-type RuSi(110) from Ru3(CO)12, in which the co-reactant changes", "Thermal ALD from Ru3(CO)12 and SiH3N(CH3)2, in which the film or its face changes"], "conditions": "Ru3(CO)12 at 10 Pa for 2 s, then SiH3N(CH3)2 at 100 Pa for 10 s, each followed by 5 s in vacuum. Single Ru(CO)4 units are in equilibrium with larger molecules, which are taken to land as such units with no barrier.", "method": {"slab": "The slab was cut from the crystal at rev-vdW-DF2's lattice (a = 2.931 Å), and is 6.3 Å thick, with its lowest 50% of atoms held and Ru and Si outermost. In rev-vdW-DF2 it had the lowest surface energy of 8 endings of 5 low-index faces that aren't polar, each in its smallest cell, at chemical potentials midway between those of the film's equilibria with its two neighbouring solids.", "dft": "Plane-wave PAW DFT in our DFT code. Each adsorbed fragment and each step was calculated alone on a slab about 11 to 14 Å wide. Learned potentials proposed poses and paths, and rev-vdW-DF2 gave the structures and the adsorbates' harmonic vibrations. r²SCAN+rVV10, optB88-vdW and RPBE are single points on those. optB88-vdW is close kin to rev-vdW-DF2, so their agreement shows little. RPBE has no dispersion, and can leave a molecule unbound on those structures, which acts as a false barrier to its landing, so its kinetics means little for bulky precursors.", "network": "The steps were listed by rule: the loss of each ligand, the scissions of small fragments, chosen transfers of H and of ligands, and the ways to volatile products. A step outside that list may be faster. A metal complex or silane that any of our cycles doses is taken only in the pose in which it lands, even where a step makes it on the face. Some have a form that is lower by 0.2 to about 2 eV, so such a step can be far too slow. A larger ligand breaks down only by the one or two routes that a rough search with the learned potential PET-MAD found easiest, and takes H in one order. That choice matters: for one Ru precursor, adding other cycles' carbon fragments cut the growth 7 to 600 times, and the precursor's own deposition thousands of times.", "rates": "Harmonic transition-state theory, on the adsorbates' own modes less a saddle's lowest, with those under 50 cm⁻¹ raised to that, and ideal gases with their full entropy. There's no tunnelling, and equivalent paths count once. Diffusion and a molecule's landing in its adsorbed state are assumed to have no barrier. An atom joins or leaves a solid, with no barrier, as a bare adatom. On a flat face a lone one usually lies well above the solid, so the last ligand may leave more easily at a real step or island. A metal atom can also do so with one of the face's O, as at a kink, and in a further run with one halogen. Either can give etching, which may or may not be real. Where DFT's layers of a compound film's own elements, or of Al or Zn, gather into islands, atoms also pass straight between those and the solids, which can speed etching as well as growth, though a step's values are a lone adatom's. Other atoms first have to leave theirs.", "simulation": "Our own mean-field rate equations, with 15 sites a nm² and nothing fitted to measurements, ran from the clean face for up to 100 cycles. Residues can go on building up for thousands, so even a growth that isn't marked as still changing may later fall, or stop. By-products never return, one with a metal, Si or B but no C or H leaves no faster than its vapour pressure in that functional allows (where it isn't also a reactant, and the calculated solids and 100 Pa of O2 can make it up; RPBE's is often many powers of ten above the others', and can give false etching), and the face keeps its structure. In a cycle, residues stay on top and block the face, and a solid that their chemical potentials favour is only noted. The precursor was also run by itself, on the steps that all its cycles on this face share, and once more with its metal's carbides, nitrides, oxides and phosphides free to grow and one atomic layer of the film within reach. Any carbon of its own can also become graphite, with no barrier, in a third such run, and in no other. In those three its own O, and its N except on a nitride, are crowded as its other fragments are. No other solid has a surface of its own, so the model can miss the growth of an oxide that ends a real window. The cycles ended sooner only where they repeated exactly, or were very slow to integrate. Any others are marked as still changing if their deposit varied by over 5% plus 0.005 atoms a nm² in the last 30, unless they swing. A swing's mean can depend on the time steps. The metal and each calculated compound of the film's two elements can grow, with no barrier to nucleation or to mixing, though a bare metal atom reaches a compound only through its pure solid, and one atomic layer of the earlier film can react in each cycle, or in the whole of a reactant's run by itself. Many windows rest on that depth. Si or B that nothing takes up stays adsorbed, so its dose limits itself by assumption. Bare foreign adatoms that are under 1e-20 a site name no solid, unless the face also holds islands of them, or bare carbon chains.", "crowding": "A fragment's binding weakens as in DFT's layers of it, or of one with the same two or more atoms other than H, and steeply beyond the densest, which a small cell can make too sharp for a large ligand. Any other, and NH3, is raised by the layer's spreading pressure times its van der Waals footprint, and if it's volatile by at most its binding. Any attraction in DFT's layers is left out, unless single atoms gather into islands. A gas with a calculated vapour pressure counts as volatile above 1e-4 Pa, a sharp switch that can itself start or stop the growth. Only this cycle's own layers lend their curves, so another cycle on this face may crowd the same fragment differently. A molecule that may lie on top of the layer takes almost no room, so one that evaporates slowly can pile up past a layer. A metal complex's saddle is raised as its reactants are, and any other by the mean of its two sides. There are no hydrogen bonds between unlike species, so NH3 and H2O are hindered too much. In 5678 of our rev-vdW-DF2 calculations of a fragment or a saddle in a layer of another, made after this rule was chosen, the mean rise was 0.52 eV, and 0.80 eV by this rule, whose mean error was 0.50 eV (77% of the rises' mean size). 40% of those layers were of O, CO, Cl or F, and 75% on pure metals. A full layer can jam, since a step's products need their whole size in it, which can give a false lack of growth. Growth can be very sensitive to those sizes: making one residue 7% smaller cut one cycle's a hundredfold, and giving fragments that differ only in H their own sizes, in place of one, moved some onsets by over 200 K, in several functionals alike. The model also assumes that H crowds only H, that bare metal atoms crowd only each other, that a co-reactant's own O, N, halogen, Si, B, Al or Zn species crowd only each other (but for O beside a halide or oxide precursor), and that all the rest crowd each other. In DFT's layers those groups do crowd each other. The assumption stands in for a real layer's defects and for reactions on top of it, so the groups' amounts can add up to more than a real face holds. One further run has a single group. Where a layer was calculated in two cells, and its lone fragment binds more strongly in the wider one than in the narrower, that gain is left out, as is any smaller repulsion."}, "checks_against_measurements": ["This model missed our pass mark against published processes (70% of each outcome right, and temperatures within 50 K, better than guessing their median and 75% in order). So did an earlier version, whose cases guided its changes. It ran at its own doses, on flat faces, and is fitted to no case, but wasn't built blind to any. Growth counted, self-limited or not, at any temperature that the paper tried, unless one foreign solid stayed favoured. The figures are rev-vdW-DF2's. Its new cases are too few for a pass. Of 6 processes that grew the metal, it grew it in 3, but all of those are just old cases with one more dose. In 6 that grew an oxide or a nitride, it grew no metal, but nothing else either. For 7 precursors, its temperatures of decomposition were a mean 219 K from the published ones (42% of the absolute temperature; +162 K with its sign), or 120 K (23%; +40 K) if their carbon can become graphite, against 85 K for guessing their median. Many of the published ones are only upper bounds, and one is disputed. On the old cases, which are no test of the changes, it grew the metal in 19 of the 24 that did (RPBE in 4, and rev-vdW-DF2 in 2 if every adsorbate crowds every other), and wrongly in 3 of the 11 that didn't. It was off by 78 K (16%; +58 K) in 18 lowest reported temperatures of growth, against 47 K for guessing, and by 267 K (50%; +255 K) in 8 of decomposition, or 126 K (24%; +37 K) with graphite, against 86 K. Temperatures outside 50 to 650 °C count as those ends, and without graphite 9 of the 15 precursors didn't decompose below 650 °C. Most of the processes that grew the metal burn the ligands of Ru, Rh or Ir, and none confirms the model's growth from a chloride, or of a silicide or an aluminide.", "Against the tabulated enthalpies of 26 whole reactions of 12 precursors (halides, carbonyls and RuO₄), for each molecule of precursor, the mean absolute error was 1.57 eV (47% of the mean size) in rev-vdW-DF2, 1.59 (47%) in r²SCAN+rVV10, 1.94 (57%) in optB88-vdW and 1.76 (52%) in RPBE. Every one was too far uphill in every method, so the methods' spread doesn't show this error. VASP repeated three of them in all but RPBE, and was a further 0.05 to 0.36 eV uphill (2% to 13% of the error). In rev-vdW-DF2, 93 differences between them of over 0.3 eV (5.1 on average) were 15% off, and 95% had the right sign. So rev-vdW-DF2 missed our pass mark (0.5 eV and 15%). For 3 that burn two precursors' ligands, the mean absolute error was 5.53 eV (8.9% of the mean size) in rev-vdW-DF2, 4.46 (7.1%) in r²SCAN+rVV10, 5.67 (9.1%) in optB88-vdW and 4.88 (7.8%) in RPBE. So rev-vdW-DF2 missed our pass mark (the same).", "Against 15 barriers of small molecules on Ru, Rh, Ir and NiAl, derived from measurements (three are those of functionals that match molecular beams, one of them RPBE), the mean absolute error was 0.41 eV (46% of the mean size) in rev-vdW-DF2, 0.50 (55%) in r²SCAN+rVV10, 0.35 (39%) in optB88-vdW and 0.16 (18%) in RPBE. On average rev-vdW-DF2 put the 7 from the gas 0.56 eV (77%) too low, the 5 splittings on the surface 0.29 eV (31%) too low and the 3 recombinations 0.28 eV (22%) too high. In rev-vdW-DF2, 29 differences between them of over 0.2 eV (0.87 on average) were 58% off, and 86% had the right sign. So rev-vdW-DF2 missed our pass mark (0.2 eV and 25%, with differences under 50% off and 85% right in sign). RPBE met it. Trends between faces are barely tested. No measured case had a halogen, a precursor or a large ligand, or was on Mo or a silicide.", "Against 9 binding energies of H, O and small molecules on Ru, Rh and Ir, derived from measurements, the mean absolute error was 0.33 eV (29% of the mean size) in rev-vdW-DF2, 0.49 (43%) in r²SCAN+rVV10, 0.33 (29%) in optB88-vdW and 0.29 (25%) in RPBE. In rev-vdW-DF2, all of them were too strong. RPBE's error is mostly that of NH₃ and two alkanes, which it binds too weakly or not at all. In rev-vdW-DF2, 7 differences between them of over 0.2 eV (0.61 on average) were 25% off, and 100% had the right sign. So rev-vdW-DF2 missed our pass mark (0.2 eV and 25%, with differences under 50% off and 85% right in sign). Trends between faces are barely tested. No measured case had a halogen, a precursor or a large ligand, or was on Mo or a compound."], "this_network": {"fragments": 70, "steps": {"with a saddle": 110, "with no saddle on their lowest proposed path": 2, "with an estimated top": 1}, "layers": 20}, "how_steps_are_given": "Each functional's list is the reaction energy and the barrier (electronic, in eV), and log10 of the rate constant per second at 200, 300 and 400 °C. All are for the bare face, and count from reactants that lie apart, so crowding changes them. A rate is the constant times each reactant's coverage, and a landing's is for one site at its dose's pressure. The bonds and the prefactor are rev-vdW-DF2's, and the prefactor goes with the electronic barrier at 300 °C. The lists of fastest steps rank only scissions, chosen transfers and desorption, and not additions or most other reverse steps, which may be faster.", "cycle": {"simulation": "rev-vdW-DF2's at 150 °C", "outcome": "unlimited growth, off the film's composition, with solid C favoured", "its last cycle's balance for each Ru atom, to two figures, without traces but with side reactions, which an endless supply of gas can make huge": "0.89 Ru(CO)4(g) + 1.5 SiH3N(CH3)2(g) → 0.5 Ru2Si3(s) + 1.5 CH3NCH2(g) + 4 CO(g) + 3 H2(g)", "route": "One closed route along that cycle's net flows, for one unit of Ru2Si3. Others run beside it, so its net reaction needn't be the balance.", "net": {"reaction": "2 Ru(CO)4(g) + 3 SiH3N(CH3)2(g) → Ru2Si3(s) + 3 CH3NCH2(g) + 8 CO(g) + 6 H2(g)", "electronic energy, and free energy at 200, 300 and 400 °C with each gas at 1 bar, in eV": {"rev-vdW-DF2": [4.81, -3.5, -5.01, -6.51], "r²SCAN+rVV10": [5.33, -2.98, -4.48, -5.99], "optB88-vdW": [5.2, -3.1, -4.61, -6.11], "RPBE": [4.63, -3.68, -5.19, -6.69]}, "agreement": "The functionals agree on the sign at 300 °C, where they differ by up to 0.71 eV, or 15% of its mean size.", "by_other_methods": {"about": "Enthalpy at 298 K, partly from measurement. The gases and the solid's free atoms are in each method, in Gaussians, with rev-vdW-DF2's vibrations. The atoms condense by their elements' measured enthalpies of sublimation (CRC Handbook, 2000), and a compound forms from its elements in rev-vdW-DF2. It has no spin–orbit coupling, whose lowering of a heavy atom would put deposition further downhill. No rate or simulation uses it. Against the tabulated enthalpies of 12 reductions of gaseous halides and oxides by H₂, the mean absolute error was 0.46 eV (20% of the mean size) in ωB97M-V, 0.55 (23%) in ωB97M(2) and 0.35 (15%) in CCSD(T). So ωB97M-V missed our pass mark (0.5 eV and 15%). On the 26 reactions by which the slabs' methods were checked, the mean absolute error was 0.72 eV (21% of the mean size) in ωB97M-V, 0.85 (25%) in ωB97M(2) and 0.32 (9.4%) in CCSD(T). On the 3 that burn ligands, the mean absolute error was 1.68 eV (2.7% of the mean size) in ωB97M-V, 1.68 (2.7%) in ωB97M(2) and 0.32 (2.1%) in CCSD(T) (on the 1 that gave a value). No scored case had Rh or Ir.", "enthalpy_at_25_°C_eV": {"CCSD(T)": 1.32, "ωB97M-V": 1.02, "ωB97M(2)": 2.43}}}, "doses": [{"dose": "Ru3(CO)12", "sum": "2 Ru(CO)4(g) + 3 Si* → Ru2Si3(s) + 8 CO(g)", "steps": [{"step": "Ru(CO)4(g) → Ru(CO)4*", "times": "2", "rev-vdW-DF2": [-3.34, 0.0, 0.7, 2.8, 3.7], "r²SCAN+rVV10": [-3.69, 0.0, -1.1, 1.3, 2.9], "optB88-vdW": [-3.24, 0.0, 0.6, 2.7, 3.7], "RPBE": [-1.85, 0.0, 3.7, 3.7, 3.7]}, {"step": "Ru(CO)4* → Ru(CO)3* + CO*, with no saddle by assumption", "times": "2", "note": "Many starts of Ru(CO)4* fell apart as they relaxed on the learned potential PET-MAD, so the simulation lets it split and rejoin with no saddle, beside any path that has one. DFT didn't test that.", "reaction_energy_eV": {"rev-vdW-DF2": -0.4, "r²SCAN+rVV10": -0.4, "optB88-vdW": -0.38, "RPBE": -0.4}}, {"step": "Ru(CO)3* → Ru(CO)2* + CO*", "times": "2", "rev-vdW-DF2": [-0.2, 0.63, 5.8, 7.0, 7.9], "r²SCAN+rVV10": [-0.27, 0.64, 5.7, 6.9, 7.8], "optB88-vdW": [-0.19, 0.58, 6.4, 7.5, 8.3], "RPBE": [-0.26, 0.46, 7.6, 8.5, 9.2], "bonds_at_the_saddle": "Ru–C 2.52 Å", "log10_prefactor": 12.6}, {"step": "Ru(CO)2* → Ru(CO)* + CO*", "times": "2", "rev-vdW-DF2": [0.44, 0.69, 5.6, 6.9, 7.8], "r²SCAN+rVV10": [0.44, 0.71, 5.4, 6.7, 7.6], "optB88-vdW": [0.41, 0.7, 5.5, 6.8, 7.7], "RPBE": [0.29, 0.77, 4.8, 6.2, 7.2], "bonds_at_the_saddle": "Ru–C 2.29 Å", "log10_prefactor": 13.0}, {"step": "Ru(CO)* → Ru* + CO*", "times": "2", "rev-vdW-DF2": [0.25, 0.47, 7.4, 8.2, 8.8], "r²SCAN+rVV10": [0.13, 0.52, 6.9, 7.8, 8.5], "optB88-vdW": [0.26, 0.52, 6.9, 7.8, 8.5], "RPBE": [0.28, 0.7, 5.0, 6.3, 7.1], "bonds_at_the_saddle": "Ru–C 2.37 Å", "log10_prefactor": 12.4}, {"step": "CO* → CO(g)", "times": "8", "rev-vdW-DF2": [1.77, 1.77, -2.3, 0.8, 3.0], "r²SCAN+rVV10": [1.87, 1.87, -3.4, -0.1, 2.2], "optB88-vdW": [1.72, 1.72, -1.7, 1.3, 3.4], "RPBE": [1.4, 1.4, 1.7, 4.1, 5.7], "log10_prefactor": 16.4}, {"step": "Ru* → Ru(s)", "times": "2", "reaction_energy_eV": {"rev-vdW-DF2": -1.86, "r²SCAN+rVV10": -1.65, "optB88-vdW": -1.77, "RPBE": -1.63}}, {"step": "2/3 Ru(s) + Si* → 1/3 Ru2Si3(s)", "times": "3", "reaction_energy_eV": {"rev-vdW-DF2": -1.12, "r²SCAN+rVV10": -1.31, "optB88-vdW": -1.09, "RPBE": -1.26}}]}, {"dose": "SiH3N(CH3)2", "sum": "3 SiH3N(CH3)2(g) → 3 CH3NCH2(g) + 6 H2(g) + 3 Si*", "steps": [{"step": "SiH3N(CH3)2(g) → SiH3N(CH3)2*", "times": "3", "rev-vdW-DF2": [-2.11, 0.0, 5.0, 4.9, 4.9], "r²SCAN+rVV10": [-2.32, 0.0, 5.0, 4.9, 4.9], "optB88-vdW": [-1.94, 0.0, 5.0, 4.9, 4.9], "RPBE": [-0.89, 0.0, 5.0, 4.9, 4.9]}, {"step": "SiH3N(CH3)2* → SiH2N(CH3)2* + H*, with no saddle by assumption", "times": "3", "note": "Many starts of SiH3N(CH3)2* fell apart as they relaxed on the learned potential PET-MAD, so the simulation lets it split and rejoin with no saddle, beside any path that has one. DFT didn't test that.", "reaction_energy_eV": {"rev-vdW-DF2": -0.07, "r²SCAN+rVV10": -0.03, "optB88-vdW": -0.1, "RPBE": -0.06}}, {"step": "SiH2N(CH3)2* → SiHN(CH3)2* + H*", "times": "3", "rev-vdW-DF2": [0.17, 0.48, 9.1, 9.9, 10.5], "r²SCAN+rVV10": [0.23, 0.59, 8.0, 9.0, 9.7], "optB88-vdW": [0.16, 0.49, 9.0, 9.9, 10.5], "RPBE": [0.18, 0.51, 8.8, 9.7, 10.3], "bonds_at_the_saddle": "Si–H 3.47 Å", "log10_prefactor": 14.2}, {"step": "SiHN(CH3)2* → SiN(CH3)2* + H*", "times": "3", "rev-vdW-DF2": [0.06, 0.4, 11.3, 11.9, 12.4], "r²SCAN+rVV10": [-0.03, 0.36, 11.7, 12.3, 12.7], "optB88-vdW": [0.17, 0.53, 9.9, 10.8, 11.4], "RPBE": [-0.24, 0.12, 13.0, 13.1, 13.1], "bonds_at_the_saddle": "Si–H 3.39 Å", "log10_prefactor": 15.4}, {"step": "SiN(CH3)2* → N(CH3)2* + Si*", "times": "3", "rev-vdW-DF2": [1.07, 1.23, -0.7, 1.5, 3.1], "r²SCAN+rVV10": [1.25, 1.48, -3.3, -0.6, 1.3], "optB88-vdW": [1.01, 1.1, 0.7, 2.7, 4.1], "RPBE": [1.55, 1.55, -4.1, -1.2, 0.8], "bonds_at_the_saddle": "N–Si 2.65 Å", "log10_prefactor": 12.4}, {"step": "N(CH3)2* → CH3NCH2* + H*", "times": "3", "rev-vdW-DF2": [0.12, 0.7, 6.3, 7.4, 8.2], "r²SCAN+rVV10": [0.13, 0.69, 6.5, 7.6, 8.3], "optB88-vdW": [0.24, 0.87, 4.6, 6.0, 7.0], "RPBE": [0.3, 0.89, 4.4, 5.8, 6.9], "bonds_at_the_saddle": "C–H 1.55 Å", "log10_prefactor": 13.6}, {"step": "CH3NCH2* → CH3NCH2(g)", "times": "3", "rev-vdW-DF2": [1.27, 1.27, 5.5, 7.7, 9.2], "r²SCAN+rVV10": [1.37, 1.37, 4.4, 6.8, 8.4], "optB88-vdW": [1.24, 1.24, 5.9, 8.0, 9.4], "RPBE": [0.24, 0.24, 13.0, 13.1, 13.1], "log10_prefactor": 18.8}, {"step": "2 H* → H2*", "times": "6", "rev-vdW-DF2": [0.1, 0.2, 10.9, 11.2, 11.5], "r²SCAN+rVV10": [0.07, 0.17, 11.2, 11.5, 11.7], "optB88-vdW": [0.12, 0.24, 10.4, 10.8, 11.2], "RPBE": [0.05, 0.16, 11.3, 11.6, 11.8], "bonds_at_the_saddle": "H–H 1.32 Å", "log10_prefactor": 12.9}, {"step": "H2* → H2(g)", "times": "6", "rev-vdW-DF2": [0.35, 0.35, 11.5, 12.1, 12.4], "r²SCAN+rVV10": [0.48, 0.48, 10.1, 10.9, 11.4], "optB88-vdW": [0.26, 0.26, 12.5, 12.8, 13.1], "RPBE": [0.13, 0.13, 13.0, 13.1, 13.1], "log10_prefactor": 15.1}]}]}, "competing_reactions": {"fastest_steps_of_each_reactant_and_ligand": {"Ru(CO)4*": [{"step": "Ru(CO)4* → Ru(CO)3* + CO*, with no saddle by assumption", "values": "as above"}, {"step": "Ru(CO)4* → Ru(CO)3* + CO*", "note": "Its lowest proposed path had no saddle. Any further barrier is the height of a pose on that path over the lowest one.", "rev-vdW-DF2": [-0.4, 0.32, 9.9, 10.6, 11.0], "r²SCAN+rVV10": [-0.4, 0.38, 9.2, 10.0, 10.6], "optB88-vdW": [-0.38, 0.3, 10.1, 10.7, 11.2], "RPBE": [-0.4, 0.29, 10.2, 10.8, 11.2], "log10_prefactor": 13.4}, {"step": "Ru(CO)4* → Ru(CO)4(g)", "rev-vdW-DF2": [3.34, 3.34, -16.8, -10.8, -6.5], "r²SCAN+rVV10": [3.69, 3.69, -20.6, -13.9, -9.2], "optB88-vdW": [3.24, 3.24, -15.7, -9.9, -5.8], "RPBE": [1.85, 1.85, -0.9, 2.4, 4.6], "log10_prefactor": 18.6}], "SiH3N(CH3)2*": [{"step": "SiH3N(CH3)2* → SiH2N(CH3)2* + H*, with no saddle by assumption", "values": "as above"}, {"step": "SiH3N(CH3)2* → SiH2N(CH3)2* + H*", "rev-vdW-DF2": [-0.07, 0.13, 12.0, 12.2, 12.3], "r²SCAN+rVV10": [-0.03, 0.17, 11.6, 11.9, 12.1], "optB88-vdW": [-0.1, 0.11, 12.3, 12.4, 12.5], "RPBE": [-0.06, 0.16, 11.8, 12.0, 12.1], "bonds_at_the_saddle": "Si–H 2.74 Å", "log10_prefactor": 13.4}, {"step": "SiH3N(CH3)2* → N(CH3)2* + SiH3*", "rev-vdW-DF2": [0.64, 1.11, 2.0, 4.0, 5.4], "r²SCAN+rVV10": [0.72, 1.15, 1.6, 3.6, 5.1], "optB88-vdW": [0.55, 1.02, 2.9, 4.8, 6.0], "RPBE": [0.62, 1.11, 2.0, 4.0, 5.4], "bonds_at_the_saddle": "N–Si 3.60 Å", "log10_prefactor": 13.7}, {"step": "SiH3N(CH3)2* → SiH3N(CH3)2(g)", "rev-vdW-DF2": [2.11, 2.11, -3.1, 0.7, 3.4], "r²SCAN+rVV10": [2.32, 2.32, -5.4, -1.2, 1.8], "optB88-vdW": [1.94, 1.94, -1.3, 2.2, 4.6], "RPBE": [0.89, 0.89, 10.0, 11.5, 12.5], "log10_prefactor": 19.3}], "CO*": [{"step": "CO* → CO(g)", "values": "as above"}, {"step": "CO* → C* + O*", "rev-vdW-DF2": [0.97, 2.82, -17.4, -12.3, -8.6], "r²SCAN+rVV10": [0.8, 2.87, -17.9, -12.6, -9.0], "optB88-vdW": [0.95, 2.78, -16.9, -11.9, -8.3], "RPBE": [1.68, 3.33, -22.9, -16.8, -12.5], "bonds_at_the_saddle": "C–O 1.84 Å", "log10_prefactor": 12.5}]}, "the_precursor_alone": {"about": "One dose and purge of the precursor on the clean face at 400 °C, in rev-vdW-DF2's simulation.", "gases_given_off_less_taken_up_per_nm2": {"CO(g)": 560000, "Ru(CO)4(g)": -140000, "Ru3(CO)12(g)": -1600}, "left_on_each_nm2": {}, "one_of_its_routes": "Ru(CO)4(g) → Ru(s) + 4 CO(g)", "steps": [{"step": "Ru(CO)4(g) → Ru(CO)4*", "values": "as above"}, {"step": "Ru(CO)4* → Ru(CO)3* + CO*, with no saddle by assumption", "values": "as above"}, {"step": "Ru(CO)3* → Ru(CO)2* + CO*", "values": "as above"}, {"step": "Ru(CO)2* → Ru(CO)* + CO*", "values": "as above"}, {"step": "Ru(CO)* → Ru* + CO*", "values": "as above"}, {"step": "CO* → CO(g)", "times": "4", "values": "as above"}, {"step": "Ru* → Ru(s)", "values": "as above"}]}, "by_thermodynamics": {"about": "Each reactant's most favourable overall reaction by itself or with the film, whatever its rate, among the calculated solids and this network's gases, by rev-vdW-DF2's free energy at 300 °C.", "Ru3(CO)12": {"reaction": "6 RuSi(s) + Ru3(CO)12(g) → 6 SiO2(s) + 9 Ru(s) + 12 C(s)", "electronic energy, and free energy at 200, 300 and 400 °C with each gas at 1 bar, in eV": {"rev-vdW-DF2": [-27.59, -24.07, -23.39, -22.7], "r²SCAN+rVV10": [-29.82, -26.29, -25.62, -24.93], "optB88-vdW": [-29.48, -25.96, -25.29, -24.59], "RPBE": [-20.37, -16.85, -16.18, -15.48]}, "agreement": "The functionals agree on the sign at 300 °C, where they differ by up to 9.44 eV, or 42% of its mean size."}, "SiH3N(CH3)2": {"reaction": "1/2 RuSi(s) + SiH3N(CH3)2(g) → 1/4 Ru2Si3(s) + 1/4 Si3N4(s) + 1/2 H2(g) + 2 CH4(g)", "electronic energy, and free energy at 200, 300 and 400 °C with each gas at 1 bar, in eV": {"rev-vdW-DF2": [-3.24, -3.9, -4.04, -4.17], "r²SCAN+rVV10": [-3.5, -4.17, -4.3, -4.44], "optB88-vdW": [-3.28, -3.95, -4.08, -4.22], "RPBE": [-3.0, -3.67, -3.81, -3.94]}, "agreement": "The functionals agree on the sign at 300 °C, where they differ by up to 0.49 eV, or 12% of its mean size."}}, "decomposition_in_the_gas": {"method": "Single points in Gaussian bases in our DFT code, on PBE0-D3(BJ) structures, for the single steps that a search with the learned potential OrbMol-v2 found likeliest. Saddles have transition-state theory's rates, and bonds that break without one a ceiling, from rejoining at every collision. The rates are for 10 Pa of the vapour in 100 Pa of N2, and are forward ones alone, so less is lost where the products rejoin. Surfaces, chains and routes of several steps aren't counted, and can be far faster. Against 5 measured rates of silanes' and aluminium alkyls' eliminations at high pressure, the rates were off by a mean factor of 18.1 in ωB97M-V, 19.8 in PBE0-D3(BJ) and 86.0 in r²SCAN-D4. As free-energy barriers, in ωB97M-V, 8 differences between them of over 0.2 eV (0.68 on average) were 29% off, and 100% had the right sign. So ωB97M-V missed our pass mark (tenfold, with differences under 50% off and 85% right in sign). No transition metal's rate was checked, nor the slowing at low pressure. These rates aren't in the simulation.", "Ru3(CO)12": {"fastest_at_400_°C": "Ru(CO)4 → Ru(CO)3 + CO", "log10 of a ceiling on the calculated channels' forward rate per second at 200, 300 and 400 °C": {"ωB97M-V": [-1.8, 1.8, 3.9], "PBE0-D3(BJ)": [0.5, 3.7, 4.4], "r²SCAN-D4": [1.1, 4.1, 5.3], "ωB97M(2)": [-1.0, 2.4, 4.8]}, "notes_on_the_results": {"doubts": ["The splitting of Ru3(CO)12 isn't counted as decomposition. In ωB97M-V, under 0.1% of the formula units in 10 Pa are single Ru(CO)4 at 100 °C, and 94.7% at 400 °C. The total lacks their reactions with each other, and the oligomers' own channels, but for a neutral ligand's loss."]}}, "SiH3N(CH3)2": {"fastest_at_400_°C": "SiH3N(CH3)2 → SiHN(CH3)2 + H2", "log10 of the calculated channels' forward rate per second at 200, 300 and 400 °C": {"ωB97M-V": [-14.8, -9.8, -6.3], "PBE0-D3(BJ)": [-13.4, -8.7, -5.3], "r²SCAN-D4": [-12.9, -8.3, -4.9], "ωB97M(2)": [-15.8, -10.6, -7.0], "CCSD(T)": [-15.0, -10.0, -6.5]}}}}, "simulated_growth": {"about": "Simulated every 25 °C. Growth is the metal's atoms a nm² in the last cycle, and counts from 0.15. It's unlimited, as in chemical vapour deposition, if it's over 30 or if a dose of the precursor by itself still deposits over a quarter as much after 200 to 1,900 s of it, on the shared steps, which lack any traps or routes that this cycle's add. That deposit may then still be changing, by tenfold or more. What one reactant deposits otherwise is named at about that share, and etching is a net loss of the metal. Such rates assume an endless supply of gas. Self-limited growth needn't be saturated, since the cycle may clear the residues that stop a reactant by itself. A window is where growth is self-limited, the metal's share of the deposit is within 9 at.% of the film's, the precursor doesn't go on depositing with its residues, and no foreign solid is named. One is named only if it's favoured at the end of every dose (in unlimited growth, of the precursor's), among the elements and the incomplete set of compounds, nearly all binary, that were calculated. The face also has to hold over one atom a nm² of each of its foreign elements, even if only in whole ligands, so a solid may be favoured within a window too. Of several, the one that gains most for each of its atoms is named, though another may be more stable. All four functionals put every checked deposition from a halide, a carbonyl or RuO4 too far uphill, by about half of its enthalpy's mean size, so a lack of growth, or etching, may be false even where they agree.", "doubt": "Any metal from the precursor by itself grows at this compound face's rates, though it would soon cover the face, so such growth may be false. The precursor's carbon has no sink in the model's main runs, so any that stays shuts the face, and limits the growth by assumption. A lack of deposition by the precursor alone, or a window's upper end, is therefore no sign that it's stable. In the other limit, if its carbon can also become graphite with no barrier, which may be too easy, the precursor alone first goes on depositing at 100 °C in rev-vdW-DF2. Only bare C atoms and chains become graphite, so any other fragments can jam the face, and delay that by over 100 K.", "rev-vdW-DF2": {"outcomes": {"50 to 125 °C": "no growth of RuSi, with solid C favoured", "150 to 225 °C": "unlimited growth, off the film's composition, with solid C favoured", "250 °C": "unlimited growth, with solid C favoured", "275 to 350 °C": "unlimited growth, off the film's composition, with solid C favoured", "375 °C": "unlimited growth, with solid C favoured", "400 to 650 °C": "unlimited growth, off the film's composition, with solid C favoured"}, "°C": [100, 150, 200, 250, 300, 350, 400], "Ru in a cycle": [0.02, 1.0, 120, 2400, 32000, 180000, 140000], "Si in a cycle": [0.029, 1.5, 190, 2800, 18000, 87000, 210000], "Ru from the precursor alone, with no sink for its carbon": [0.4, 19, 460, 6400, 57000, 190000, 140000], "Ru from the precursor alone, if its residues can form solids, and its carbon graphite, with no barrier": [0.4, 19, 460, 6400, 57000, 190000, 140000], "still_changing_in_the_last_cycle": "125 to 150 °C", "earlier_cycles_that_did_grow_where_the_last_doesn't,_if_ten_or_more": {"100 °C": 27}, "C left in broken ligands by its first dose": [0, 0, 0, 0, 0, 0, 0], "at_125_°C_where_the_cycles_give_no_growth": {"left_on_each_nm2": {"Si*": 14, "CH3NC*": 8.0, "CH2C*": 0.08}, "most_limiting_step": "None was found within a few cycles, but making CH3NCH2* → CH3NCH2(g) ten times faster both ways helps later. Over the last 20 of 200 more cycles the mean growth is 0.15 with that haste, and 0.085 without. No other step was followed so long."}}, "r²SCAN+rVV10": {"outcomes": {"50 °C": "no growth of RuSi", "75 to 150 °C": "no growth of RuSi, with solid C favoured", "175 °C": "unlimited growth, with solid C favoured", "200 to 425 °C": "unlimited growth, off the film's composition, with solid C favoured", "450 °C": "unlimited growth, with solid C favoured", "475 to 650 °C": "unlimited growth, off the film's composition, with solid C favoured"}, "°C": [100, 150, 200, 250, 300, 350, 400], "Ru in a cycle": [0.11, 0.11, 18, 610, 10000, 71000, 220000], "Si in a cycle": [0.043, 0.16, 9.9, 150, 1200, 7000, 34000], "Ru from the precursor alone, with no sink for its carbon": [0.064, 4.5, 110, 1700, 17000, 110000, 220000], "Ru from the precursor alone, if its residues can form solids, and its carbon graphite, with no barrier": [0.064, 4.5, 110, 1700, 17000, 110000, 220000], "still_changing_in_the_last_cycle": "150 to 175 °C", "earlier_cycles_that_did_grow_where_the_last_doesn't,_if_ten_or_more": {"125 °C": 27}, "C left in broken ligands by its first dose": [0, 0, 0, 0, 0, 0, 0], "at_150_°C_where_the_cycles_give_no_growth": {"left_on_each_nm2": {"CH3NC*": 8.1, "Si*": 6.3, "SiN(CH3)2*": 2.5}}}, "optB88-vdW": {"outcomes": {"50 to 125 °C": "no growth of RuSi, with solid C favoured", "150 to 300 °C": "unlimited growth, off the film's composition, with solid C favoured", "325 to 350 °C": "unlimited growth, with solid C favoured", "375 to 650 °C": "unlimited growth, off the film's composition, with solid C favoured"}, "°C": [100, 150, 200, 250, 300, 350, 400], "Ru in a cycle": [0.026, 0.29, 86, 2300, 33000, 200000, 140000], "Si in a cycle": [0.039, 0.44, 130, 3500, 50000, 240000, 210000], "Ru from the precursor alone, with no sink for its carbon": [0.65, 29, 650, 8700, 74000, 200000, 140000], "Ru from the precursor alone, if its residues can form solids, and its carbon graphite, with no barrier": [0.65, 29, 650, 8700, 74000, 200000, 140000], "still_changing_in_the_last_cycle": "50, 100 and 150 to 200 °C", "earlier_cycles_that_did_grow_where_the_last_doesn't,_if_ten_or_more": {"100 °C": 68, "125 °C": 11}, "C left in broken ligands by its first dose": [0, 0, 0, 0, 0, 0, 0], "at_125_°C_where_the_cycles_give_no_growth": {"left_on_each_nm2": {"Si*": 12, "CH3NC*": 8.2}}}, "RPBE": {"outcomes": {"50 °C": "no growth of RuSi", "75 °C": "unlimited growth, off the film's composition", "100 to 650 °C": "unlimited growth, off the film's composition, with solid C favoured"}, "°C": [100, 150, 200, 250, 300, 350, 400], "Ru in a cycle": [12, 330, 5500, 50000, 6400, 16000, 46000], "Si in a cycle": [0, 0.065, 1.3, 13, 2.6, 19, 84], "Ru from the precursor alone, with no sink for its carbon": [10, 330, 5500, 53000, 150000, 140000, 140000], "Ru from the precursor alone, if its residues can form solids, and its carbon graphite, with no barrier": [10, 330, 5500, 53000, 150000, 140000, 140000], "still_changing_in_the_last_cycle": "275 to 300 °C", "C left in broken ligands by its first dose": [0, 0, 0, 0, 0, 0, 0], "at_50_°C_where_the_cycles_give_no_growth": {"left_on_each_nm2": {"SiN(CH3)2*": 4.5, "Ru(CO)2*": 3.5, "CO*": 0.069}, "most_limiting_step": "Ru(CO)* → Ru* + CO*, in the dose and purge of Ru3(CO)12. Its barrier on the bare face is 0.70 eV. Made ten times faster both ways, it raises the growth a few cycles later from 0.13 to 0.37, the most of 5 tried that pile up no residue. Over the last 20 of 200 more cycles the mean growth is 0.37 with that haste, and 0.13 without. It makes a bare adatom, which real growth may not need."}}, "rev-vdW-DF2, if every adsorbate crowds every other": {"50 to 75 °C": "no growth of RuSi", "100 °C": "no growth of RuSi, with solid C favoured", "125 to 150 °C": "no growth of RuSi", "175 °C": "no growth of RuSi, with solid C favoured", "200 to 475 °C": "unlimited growth, off the film's composition, with solid C favoured", "500 °C": "unlimited growth, with solid C favoured", "525 to 550 °C": "unlimited growth, off the film's composition, with solid C favoured", "575 to 650 °C": "unlimited growth, off the film's composition"}}, "one_simulated_cycle": {"about": "Cycle 100 of rev-vdW-DF2's simulation at 150 °C, on each nm². Only the largest amounts are given.", "doses": [{"dose": "Ru3(CO)12", "gases_given_off_less_taken_up": {"CO(g)": 4.1, "Ru(CO)4(g)": -0.91, "Ru3(CO)12(g)": -0.039, "H2(g)": 0.0074, "HCN(g)": 0.0069}, "left_after_its_purge": {"Si*": 13, "CH3NC*": 7.2, "CH2C*": 0.45}, "change_in_solids": {"Ru2Si3(s)": 0.51}}, {"dose": "SiH3N(CH3)2", "gases_given_off_less_taken_up": {"H2(g)": 3.1, "SiH3N(CH3)2(g)": -1.5, "CH3NCH2(g)": 1.5, "HCN(g)": 0.013, "C2H2(g)": 0.0065}, "left_after_its_purge": {"Si*": 14, "CH3NC*": 7.2, "CH2C*": 0.46}, "change_in_solids": {}}]}, "simulated_window_up_to_400_°C": {"rev-vdW-DF2": "none", "r²SCAN+rVV10": "none", "optB88-vdW": "none", "RPBE": "none", "agreement": "No functional has one.", "rev-vdW-DF2, if every adsorbate crowds every other": "none"}}